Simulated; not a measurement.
{"formula": "K3IrF6", "space_group": "P2_1/c", "property": "effective masses", "method": {"name": "r²SCAN without spin–orbit coupling or phonons, as the bare bands' conductivity masses, averaged over each edge's carriers at 300 K", "program": "The DFT code and BoltzTraP2 26.3.1"}, "notes": ["A carrier's mass is the harmonic mean over directions.", "The distance to the next band is the least at one k-point, among the states within 0.1 eV of the edge.", "Spin–orbit coupling on its heavy atoms can change the masses markedly.", "Values are capped at 50 mₑ. A heavier mass is only rough, and the interpolation's noise can make it far too light.", "Coordinates of k are in the reciprocal axes of the conventional cell.", "The remaining notes are on the crystal's structure and ground state.", "In our tests on compounds of Rh, Ir, Pd, Pt or Au with oxygen or a halogen, the gap in r²SCAN was typically 30 to 50% narrower than HSE06's, which may itself be too wide.", "With spin–orbit coupling a gap in r²SCAN is usually too narrow, so it needn't be nearer the real one than the gap without."], "caution": "Some of these results are doubtful; see the notes after them.", "structure": {"cell": {"a": 6.076, "b": 6.374, "c": 10.565, "beta": 124.47}, "sites": [["K", "2a", 0, 0, 0], ["K", "4e", 0.2692, 0.0597, 0.7503], ["Ir", "2d", 0.5, 0, 0.5], ["F", "4e", 0.1816, 0.0397, 0.2819], ["F", "4e", 0.277, 0.6759, 0.046], ["F", "4e", 0.3935, 0.2356, 0.0586]], "relaxed_in": "r²SCAN", "starting_structure": "a calculated one from the Alexandria database"}, "values": {"electron_mass_mₑ": 6.9, "electron_masses_by_direction_mₑ": {"along b": 4.9, "along a": 6.0, "normal to the ab plane": 16}, "electron_density_of_states_mass_mₑ": 9.6, "effective_density_of_conduction_states_at_300_K_per_cm3": 7.5e+20, "conduction_bottom_at": "zone-boundary point k = (0.5, 0.5, −0.5)", "distance_to_the_next_conduction_band_eV": 0.0, "hole_mass_mₑ": "over 50", "hole_masses_by_direction_mₑ": {"along b": "over 50", "at 4° from the normal to the ab plane": "over 50", "at 4° from a": "over 50"}, "hole_density_of_states_mass_mₑ": 45, "effective_density_of_valence_states_at_300_K_per_cm3": 7.6e+21, "valence_top_at": "zone-boundary point k = (0.5, 0, 0)", "distance_to_the_next_valence_band_eV": 0.0}, "ground_state": {"method": "r²SCAN", "program": "dft", "energy_above_hull_meV_per_atom": 13, "magnetic_order": "none"}, "notes_on_the_results": {"notes": ["Two bands meet at the conduction bottom, to within 5 meV.", "Holes, whose edge lies at the zone-boundary point k = (0.5, 0, 0): 110 mₑ along b, 130 at 4° from the normal to the ab plane and 220 at 4° from a, with a harmonic mean of 140. Their density-of-states mass, with all bands and valleys, is 45.2 mₑ. At the edge's own wavevector, the next band lies 0.02 eV lower. Among the states within 0.1 eV of the edge, that vertical distance falls to zero.", "HSE06 puts the valence top at Γ, so the holes' masses may differ from these.", "The remaining notes are on the crystal's structure and ground state.", "The crystal lies 13 meV per atom above another structure of this formula, one built by analogy with a form of K₃IrCl₆, in space group P2_1/c too but with its atoms arranged differently."], "on_the_method": {"known_error": "We have no test on bands as narrow as its electrons' and holes', whose masses depend strongly on the functional, and whose real carriers often hop as small polarons."}}, "run_times": {"this_property": ["r²SCAN single point with band energies, 4 runs (20 atoms, 36 k-points): from 7 s (bands at 53 k-points) to 23 s (bands at 256 k-points) on 16 vCPUs, summing to 63 s.", "BoltzTraP2, band interpolation and Boltzmann transport (20 atoms, 10 bands, 273 irreducible k-points): 5 s on 4 vCPUs (Intel Xeon).", "Together these used 17 vCPU-minutes."]}}